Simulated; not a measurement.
{"formula": "YbVO4", "space_group": "I4_1/amd", "property": "a calculation that gave no result", "of": "the optical frequencies, with the atoms that move in each", "method": {"name": "lattice dynamics at Γ, starting from the crystal as relaxed in vdW-DF2", "program": "VASP 6.6.1", "in_general": "The harmonic frequencies at the zone centre of the primitive cell are calculated in the ground state's own method and magnetic order, for a metal or an insulator. They leave out the longitudinal shift, anharmonicity and the rest of the zone, so they can't show that a crystal is stable. Against 15 or more crystals' measurements, r²SCAN's and HSE06's highest frequency was typically 2 or 3% off, more if soft. Our DFT code gives the force constants, or VASP the forces on displaced atoms, from which our own scripts take them. The scripts impose the crystal's symmetry and the acoustic sum rule, and find the modes."}, "notes": ["Its times may leave out other runs that it had begun."], "structure": {"origin_choice": 2, "cell": {"a": 7.217, "c": 6.412}, "sites": [["Yb", "4a", 0, 0.75, 0.125], ["V", "4b", 0, 0.25, 0.375], ["O", "16h", 0, 0.064, 0.2019]], "relaxed_in": "vdW-DF2", "starting_structure": "a calculated one from the Materials Project"}, "notes_on_the_results": {"notes": ["It was stopped before it finished."]}, "run_times": {"this_calculation": ["VASP, vdW-DF2 forces in one displaced cell for Γ phonons, unfinished (12 atoms, 8×8×8 k-mesh, spin-polarised): 4.0 h on 16 vCPUs (AMD EPYC)."]}}